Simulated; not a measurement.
{"formula": "MgTeO4", "space_group": "P2/c", "property": "effective masses", "method": {"name": "r²SCAN without spin–orbit coupling or phonons, as the bare bands' conductivity masses, averaged over each edge's carriers at 300 K", "program": "The DFT code and BoltzTraP2 26.3.1"}, "notes": ["A carrier's mass is the harmonic mean over directions.", "The distance to the next band is the least at one k-point, among the states within 0.1 eV of the edge.", "Coordinates of k are in the reciprocal axes of the conventional cell.", "The remaining notes are on the crystal's structure and ground state.", "The gap in r²SCAN is typically 20 to 30% too narrow, by our tests."], "caution": "Some of these results are doubtful; see the notes after them.", "structure": {"cell": {"a": 4.689, "b": 5.599, "c": 5.038, "beta": 93.11}, "sites": [["Mg", "2e", 0, 0.1526, 0.25], ["Te", "2f", 0.5, 0.6662, 0.25], ["O", "4g", 0.24, 0.1229, 0.5949], ["O", "4g", 0.2818, 0.395, 0.0665]], "relaxed_in": "r²SCAN", "starting_structure": "a calculated one from the Materials Project"}, "values": {"electron_mass_mₑ": 0.4, "electron_masses_by_direction_mₑ": {"along b": 0.36, "at 29° from the normal to the ab plane": 0.38, "at 29° from a": 0.48}, "electron_density_of_states_mass_mₑ": 0.39, "effective_density_of_conduction_states_at_300_K_per_cm3": 6.2e+18, "conduction_bottom_at": "Γ", "distance_to_the_next_conduction_band_eV": 2.24, "hole_mass_mₑ": 4.3, "hole_masses_by_direction_mₑ": {"at 22° from a": 2.3, "along b": 7.4, "at 22° from the normal to the ab plane": 8.3}, "hole_density_of_states_mass_mₑ": 5.8, "effective_density_of_valence_states_at_300_K_per_cm3": 3.5e+20, "valence_top_at": "zone-boundary point k = (0, 0.5, 0)", "distance_to_the_next_valence_band_eV": 0.13}, "ground_state": {"method": "r²SCAN", "program": "dft", "energy_above_hull_meV_per_atom": 0, "magnetic_order": "none"}, "notes_on_the_results": {"on_the_method": {"known_error": "We have no test on bands as narrow as its holes', whose masses depend strongly on the functional, and whose real carriers often hop as small polarons, while in our tests the electrons' masses of 12 semiconductors were 8% off HSE06's."}}, "run_times": {"this_property": ["r²SCAN single point with band energies, 5 runs (12 atoms, 72 k-points): from 8 s (bands at 126 k-points) to 15 s (bands at 264 k-points) on 16 vCPUs, summing to 60 s.", "BoltzTraP2, band interpolation and Boltzmann transport (12 atoms, 5 bands, 654 irreducible k-points): 10 s on 4 vCPUs (AMD EPYC).", "Together these used 17 vCPU-minutes."]}}